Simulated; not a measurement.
{"formula": "V2O5", "space_group": "Cmcm", "property": "point defect", "of": {"defect": "N on O's site", "site": ["O", "8f", 0, 0.2506, 0.5682]}, "method": {"name": "r²SCAN+rVV10 supercell at one k-point, searched from several starting structures in PBEsol, relaxed in VASP, given its energies by single points in our DFT code, corrected for its size, and set against HSE06's band edges", "program": "VASP 6.6.1 for the supercells' structures, with our DFT code for their energies, our DFT code for the band edges and the permittivity, and pydefect 0.10.1 for the correction", "known_error": "Twenty-four acceptors' levels were 0.26 eV from measured ones on average, and mostly too deep; formation energies were 0.5 eV off for Schottky and Frenkel pairs, nearly all in halides, and a like calculation of neutral oxygen vacancies was 0.8 eV off. All those tests but the oxygen vacancies' had VASP's energies for the supercells, and not our DFT code's. The cells weren't relaxed again in our DFT code, which would usually change the energies only slightly. A capture's relaxation and emission peak are more sensitive to that."}, "notes": ["Charges from +3 to −1 were calculated, in a supercell of 70 atoms whose images lie 9.7 Å apart. There, at one mean-value k-point, away from Γ, VASP relaxed 20 defect structures with PBEsol, and then, with r²SCAN+rVV10, the best at each charge that the defect held. A relaxation stops, often at its first step in the second functional, once it is predicted to gain under 4 meV more in the first or 8 meV in the second, and that gain is counted. One that runs out of steps may have up to 50 meV left. The size correction (after Kumagai and Oba) uses a static permittivity of 3.4 to 17.3 by axis. Of three sites it is on the one that is lowest at a charge of −1, by 0.30 and 0.65 eV in PBEsol. Its other charges were started only there, and on another site its levels may differ.", "The remaining notes are on the crystal's structure and ground state.", "In our tests on thirteen oxides of pentavalent V, the gap in r²SCAN was from 13% narrower than the measured one to 30% wider, and more often wider."], "caution": "Some of these results are doubtful; see the notes after them.", "values": {"host_band_gap_eV": 3.7, "stable_charges": null, "transition_levels": [{"charges": "+3/+2", "above_valence_band_eV": null, "below_conduction_band_eV": null}, {"charges": "+2/+1", "above_valence_band_eV": null, "below_conduction_band_eV": null}, {"charges": "+1/-1", "above_valence_band_eV": null, "below_conduction_band_eV": null}], "formation_energy_with_fermi_level_at_valence_band_top_eV": {"+3": null, "+2": null, "+1": null, "0": 5.61, "-1": 7.75}, "formation_energy_with_fermi_level_in_mid_gap_eV": null, "growth_for_these_energies": {"chemical_potentials_from_elements_at_0_K_eV": {"N": -1.03, "O": -0.17}, "in_equilibrium_with": ["N₂ gas at 1000 K and 1 bar", "solid V₃O₇ from the Materials Project"]}, "unpaired_electrons": {"+3": null, "+2": null, "+1": 0, "-1": 0}, "capture_of_a_carrier": {"charge_before": -1, "captures": "hole", "zero_phonon_line_eV": 2.15, "relaxation_energy_eV": 0.76, "mean_phonon_energy_meV": 69, "huang_rhys_factor": 11.1, "classical_barrier_to_nonradiative_capture_eV": 0.63, "emission_peak_if_radiative_eV": 1.39, "emission_width_at_300_K_eV": 0.58}}, "structure": {"cell": {"a": 3.529, "b": 9.737, "c": 11.371}, "sites": [["V", "8f", 0, 0.2031, 0.1047], ["O", "4c", 0, 0.2706, 0.25], ["O", "8f", 0, 0.0433, 0.1197], ["O", "8f", 0, 0.2506, 0.5682]], "relaxed_in": "r²SCAN+rVV10", "starting_structure": "a calculated one from the Alexandria database"}, "ground_state": {"method": "r²SCAN+rVV10", "program": "our DFT code", "energy_above_hull_meV_per_atom": 58, "magnetic_order": "none"}, "notes_on_the_results": {"notes": ["Aligned by the mean electrostatic potential, HSE06's valence-band top lies 0.62 eV below r²SCAN+rVV10's, and its conduction-band bottom 0.63 eV above r²SCAN+rVV10's, whose gap is 2.46 eV with the supercell's settings. Unless it is said below, a deep level stays put while those edges move, so its depth changes by that edge's shift.", "The formation energies and levels are from single points in our DFT code with r²SCAN+rVV10, at the same k-point, on the structures that VASP relaxed: the perfect cell's and the defect's at charges of +3, +2, +1, 0 and −1. The elements' energies are our DFT code's too, as the chemical potentials are. The structures, the spins, the orbitals that decide which states count and the relaxation that follows a capture are VASP's. So are r²SCAN's own gap and band edges above, and the energy by which the perfect crystal traps a carrier, which therefore compares only roughly with the energies here.", "At a charge of −1, it has 3 V at 1.83 to 1.96 Å, where O had 3 V at 1.87 to 2.02 Å. At a charge of +2, with one unpaired electron and 68% of the atoms' spin on one N and one O, it has 1 O at 1.26 Å and 1 V at 1.99 Å, where O had 3 V at 1.87 to 2.02 Å (of which 2 V are now 2.08 to 2.61 Å away), and lies 0.4 Å off the site, and one V atom has moved 1.5 Å off its site. At a charge of +3, with two unpaired electrons and 51% of the atoms' spin on one V and one N, it has 1 O at 1.16 Å, where O had 3 V at 1.87 to 2.02 Å (of which 3 V are now 2.26 to 3.14 Å away), and lies 1.2 Å off the site, and one V atom has moved 1.8 Å off its site.", "At a charge of +1 it or the atoms near it can rearrange, but the best such structure that was found misses being stable by 0.41 eV where it comes nearest: it has 1 O at 1.34 Å and 3 V at 2.05 to 2.21 Å, where O had 3 V at 1.87 to 2.02 Å, and lies 1.0 Å off the site.", "By these energies the crystal can't form from O₂ at 1000 K and 1 bar (−1.10 eV for O), so the growth that needs the least of that gas is taken, whether or not it is the best.", "At a charge of −1 the defect can capture a hole from the valence-band top, which frees 2.15 eV. The atoms then move, by 1.8 amu^½ Å in mass-weighted distance, and give 0.76 eV to phonons, so the emission peaks at 1.39 eV. Of that relaxation, 0.24 eV is the correction for the cell's size, mostly for the ions' polarisation beyond it. The motion and its forces are only those within the cell. By the forces that set off that motion, the phonons' mean energy is 69 meV, and so the Huang–Rhys factor is 11. That makes the band 0.54 eV wide at half its height in the cold, and 0.58 eV at 300 K. The two states' parabolas cross 0.63 eV up, which is the classical barrier to capture without light. Any error in HSE06's gap passes into these energies. This capture is at the level (0/−1), 2.15 eV above the valence-band top and 1.55 eV below the conduction-band bottom. That isn't among the levels above, since the state at a charge of 0 misses being stable by 0.34 eV where it comes nearest. In that state, with one unpaired electron and 52% of the atoms' spin on one N, it has 3 V at 1.91 to 2.05 Å, where O had 3 V at 1.87 to 2.02 Å. Stiff modes rule the phonons' mean energy, so the Huang–Rhys factor is a lower bound. The hole is taken from its band's edge, though by this method it first traps itself in this crystal, by 0.49 eV, which would lower the zero-phonon line by as much. In our tests in GaN, this method's emission peaks were 0.15 to 0.9 eV too low.", "The closed shell at a charge of +1 came out unstable beside a stable open one, from whose structure it wasn't started. So a lower form or spin of it may have been missed, and its energy and levels aren't settled.", "These numbers aren't settled, and are only for information. With the Fermi level at the valence-band top, the formation energy came out at 3.17 eV at a charge of +1.", "With the Fermi level near enough to the valence-band top its energy is below zero, so it would form until it had pushed the Fermi level back.", "No charge more positive than +3 was calculated, though it may reach one, so a level may be missing, and the formation energy too high. Each charge's spin was chosen at a k-point that splits degenerate levels, and in PBEsol unless another came close there, so a higher one may be the true one. Only the nearest neighbours are listed, so longer bonds may be left out. In such a compound of V, HSE06's gap may be too wide as well as too narrow, and the levels' depths err with it. The edges' error also passes into the formation energies of charged states, and of those with a shallow or localised carrier.", "With two or more holes, this defect may have a lower structure than the search found, since the atoms around it can then bond or move in more ways than were tried. So the values that this is likeliest to change aren't given, and the others are for the structures that were found.", "The remaining notes are on the crystal's structure and ground state.", "The crystal lies 58 meV per atom above another structure of this formula, one from our own calculations in space group P4/n.", "Another structure of this formula, a measured one (COD 2020756) in space group Pmmn, lies 44 meV per atom below the crystal."]}, "run_times": {"this_property": ["Our DFT code, r²SCAN single point, 2 runs (14 atoms): 4 s (48 k-points) and 14 s (192 k-points) on 4 vCPUs (AMD EPYC).", "Our DFT code, r²SCAN single point with band energies, 4 runs (14 atoms, 48 k-points): from 6 s (bands at 10 k-points) to 15 s (bands at 77 k-points) on 4 vCPUs (AMD EPYC), summing to 40 s.", "Our DFT code, HSE06 single point with band energies (14 atoms, 54 k-points, bands at 5 k-points): 76 s on 16 vCPUs (AMD EPYC).", "Our DFT code, r²SCAN single point with band energies (14 atoms, 96 k-points, bands at 4 k-points): 9 s on 4 vCPUs (AMD EPYC).", "Our DFT code, r²SCAN DFPT Γ-point phonons, permittivity and Born charges with their ground state (14 atoms, 80 k-points, further k-points of its own for the field's response): 30 s on 16 vCPUs (Intel Xeon).", "pydefect, finite-size charge corrections, 24 runs: 2 to 4 s each on 4 vCPUs (AMD EPYC), summing to 65 s.", "Our DFT code, r²SCAN+rVV10 single point, 6 runs (70 atoms, 1 k-point): from 41 s (charged cell) to 1.8 min (spin-polarised, charged cell) on 4 vCPUs (Intel Xeon), summing to 7.0 min.", "Our DFT code, r²SCAN+rVV10 single point with band energies (14 atoms, 96 k-points, bands at 4 k-points): 10 s on 4 vCPUs (Intel Xeon).", "Its runs, timed or not, include those on the perfect crystal, and any on an element, but not those behind its hull of competing phases."]}}